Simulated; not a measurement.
{"formula": "C16H10CoN12", "space_group": "C2/m", "property": "refractive index and optical absorption", "method": {"name": "r²SCAN+rVV10 by independent particles, moved to HSE06's gap, without excitons, local fields, phonons or spin–orbit coupling", "program": "dft", "known_error": "We have no test on magnets, and in our tests on 54 other crystals with direct gaps over 1.2 eV, it missed the refractive index measured below the gap by 3% on average."}, "notes": ["HSE06 can open a false gap in a magnetic chalcogenide, pnictide or intermetallic compound of V, Cr, Fe, Co or Ni that is really a metal, or make a real gap far too wide: in one of our tests three times the measured one.", "The onsets share the error of HSE06's gap. In our tests on 44 magnetic insulators of 3d metals, HSE06 missed the measured gap, mostly an edge of absorption, by 0.7 eV on average, and was usually too wide.", "The remaining notes are on the crystal's structure and ground state.", "Without a U, the gap in r²SCAN+rVV10 of a compound with moments on an open d shell can be several times too narrow.", "r²SCAN+rVV10 can choose the wrong magnetic order, or give one to a crystal that really has none."], "caution": "Some of these results are doubtful; see the notes after them.", "structure": {"cell": {"a": 16.987, "b": 7.157, "c": 7.893, "beta": 114.91}, "sites": [["Co", "2a", 0, 0, 0], ["C", "4i", 0.1243, 0, 0.5132], ["C", "4i", 0.1651, 0, 0.3919], ["C", "4i", 0.1774, 0, 0.7021], ["C", "4i", 0.256, 0, 0.4617], ["C", "4i", 0.2687, 0, 0.7702], ["C", "4i", 0.3102, 0, 0.6527], ["C", "8j", 0.0458, 0.345, 0.8012], ["N", "4i", 0.1326, 0, 0.2006], ["N", "4i", 0.1968, 0, 0.1513], ["N", "4i", 0.2708, 0, 0.3054], ["N", "4i", 0.4315, 0, 0.2531], ["N", "8j", 0.0274, 0.2027, 0.8461], ["H", "4i", 0.0543, 0, 0.4592], ["H", "4i", 0.1494, 0, 0.8025], ["H", "4i", 0.3068, 0, 0.92], ["H", "4i", 0.3285, 0, 0.2929], ["H", "4i", 0.3802, 0, 0.7055]], "relaxed_in": "r²SCAN+rVV10", "starting_structure": "a measured one from the Crystallography Open Database"}, "values": {"refractive_index_at_long_wavelengths": 1.71, "electronic_permittivity": 2.94, "refractive_index_at_589_nm": 1.74, "refractive_index_at_589_nm_by_polarisation": {"along b": 1.69, "at 35° from a": 1.72, "at 10° from c": 1.82}, "birefringence_at_long_wavelengths": 0.127, "birefringence_at_589_nm": 0.138, "abbe_number": 36, "onset_of_direct_absorption_at_1_per_μm_eV": 4.69, "onset_above_band_gap_eV": 0.77, "onset_of_direct_absorption_at_10_per_μm_eV": 4.99, "direct_absorption_at_589_nm_per_μm": 0, "efficiency_of_an_ideal_solar_cell_0.5_μm_thick_by_direct_absorption_percent": 0.0}, "ground_state": {"method": "r²SCAN+rVV10", "program": "dft", "energy_above_hull_meV_per_atom": 283, "magnetic_order": "antiferromagnetic"}, "notes_on_the_results": {"notes": ["Every transition is moved up by 2.39 eV, which makes the least direct gap 3.92 eV, as in HSE06. That is also its band gap.", "The transition across r²SCAN+rVV10's least direct gap is forbidden or nearly so: its Kane energy 2|p|²/m is under 0.01 eV. The first transition at that point whose mean Kane energy is 1 eV or more lies 2.54 eV higher.", "Direct absorption that is under 1 per μm, but can still matter in a thick piece, begins at the least direct gap of 3.92 eV.", "Some polarisation reaches 1 per μm at 4.68 eV, and each has done so by 5.03 eV. But they don't all reach it at once until 6.14 eV.", "Up to 11 eV, the mean ε₂, smoothed, has 6 peaks, of which the lowest in energy and the most prominent are 0.73 at 5.4 eV, 5.2 at 6.8 eV, 4.4 at 7.9 eV and 4.7 at 8.4 eV.", "The shift exceeds the gap that it corrects, so the strength of the absorption near the edge is uncertain. Where that absorption is strong, the index is uncertain too, even at long wavelengths. In a magnet one shift for all transitions is crude, and those within an ion's own shell, which colour many such crystals, are missing. Local fields would lower the index and the absorption most for light polarised perpendicular to its chains.", "The remaining notes are on the crystal's structure and ground state.", "Its volume ends 5% smaller than in the measured structure from which it began. The calculation leaves out thermal and zero-point expansion.", "The spins lie 7.2 Å or more apart and hardly couple, so they would be paramagnetic at all but the lowest temperatures."]}, "run_times": {"this_property": ["HSE06 single point with band energies (78 atoms, 8 k-points, bands at 4 k-points, spin-polarised): 93 s on 32 vCPUs (AMD EPYC).", "r²SCAN+rVV10 single point with independent-particle optics, 2 runs (78 atoms, 64 k-points, spin-polarised): 4.4 min (1 k-point for the optics, 113 empty bands) and 2.3 h (211 empty bands) on 16 vCPUs (AMD EPYC).", "Together these used 39 vCPU-hours."]}}